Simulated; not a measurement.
{"formula": "Pd4Cu", "space_group": "I4/mmm", "property": "magnetic moments under pressure", "method": {"name": "r²SCAN, from cells of slightly less and more volume with the shape and atoms relaxed, at 0 K", "program": "dft", "known_error": "In our tests of r²SCAN on three strongly magnetic metals, the net moment's fall with pressure was within 12% of the measured one in two of them, but three times too small in YFe₂, and in 29 crystals whose d ln m/d ln V was 1 or more, another meta-GGA found no magnetic order in half, and typically differed by a factor of two in the rest."}, "caution": "The crystal's structure or ground state is in some doubt; see the notes after the results.", "structure": {"cell": {"a": 2.758, "c": 18.775}, "sites": [["Pd", "4e", 0, 0, 0.1978], ["Pd", "4e", 0, 0, 0.4077], ["Cu", "2a", 0, 0, 0]], "relaxed_in": "r²SCAN", "starting_structure": "a calculated one from the Alexandria database"}, "values": {"log_moment_slope_with_log_volume": 2.02, "hydrostatic_bulk_modulus_GPa": 179}, "ground_state": {"method": "r²SCAN", "program": "dft", "energy_above_hull_meV_per_atom": 4, "magnetic_order": "ferromagnetic", "kind_of_order_is_decided_in_this_method": false}, "notes_on_the_results": {"notes": ["With 2% less and more volume (steps of 0.02 in ln V), and the shape and atoms relaxed, in the same magnetic order, the pressure changes by +3.78 and −3.38 GPa, which is a bulk modulus of 179 GPa. Each 1% of volume changes a by 0.36% and c by 0.28%.", "The integral of the spin density's size, which is 0.25 μB per atom, changes by −4.24% when squeezed and by +3.86% when stretched, so d ln m/d ln V is 2.02. The net moment changes by −0.043 and +0.039 μB per formula unit.", "The remaining notes are on the crystal's structure and ground state.", "The magnetic order is undecided, since the lowest states are too close to rank with confidence. DFT often gives a metal weak moments that the real one lacks, so this one's may not be real."]}, "run_times": {"this_property": ["r²SCAN relaxation in a fixed cell, 7 runs (5 atoms, 1,323 k-points, spin-polarised): from 10 s (2 steps) to 22 s (3 steps) on 16 vCPUs (AMD EPYC), summing to 1.7 min."]}}